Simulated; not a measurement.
{"formula": "Ba3ZrNb4O15", "space_group": "P4bm", "property": "Bader charges", "method": {"name": "r²SCAN, with Bader's analysis of the density", "program": "our DFT code", "known_error": "In our tests on over 100 crystals, our DFT code's and VASP's mean charges of an element differed by 0.01 e in the median, and by about 0.3 e at most, in perchlorates, where our DFT code's match a calculation with all the electrons."}, "notes": ["Sites are numbered by element in the order of the structure's list, and are given only where an element's atoms differ by 0.05 e or more.", "A Bader charge is not an oxidation state: in a salt it's usually smaller, and in an alloy it also counts how the atoms share the space.", "Our own script averages the atoms' charges, and gives any maximum of the density on a bond between two like atoms of a non-metal or metalloid to those atoms.", "The remaining notes are on the crystal's structure and ground state.", "The gap in r²SCAN is typically 20 to 30% too narrow, by our tests."], "values": {"mean_charges_e": {"Ba": 1.64, "Zr": 2.69, "Nb": 2.86, "O": -1.27}, "charges_of_unlike_sites_e": {"Ba1": 1.58, "Ba2": 1.66, "O1": -1.34, "O2": -1.29, "O3": -1.28, "O4": -1.29, "O5": -1.22}, "mean_basin_volumes_Å3": {"Ba": 22.8, "Zr": 9.9, "Nb": 9.2, "O": 14.1}}, "structure": {"cell": {"a": 12.666, "c": 4.074}, "sites": [["Ba", "2a", 0, 0, 0], ["Ba", "4c", 0.1686, 0.6686, -0.0066], ["Zr", "2b", 0.5, 0, 0.479], ["Nb", "8d", 0.0758, 0.2134, 0.5195], ["O", "2b", 0.5, 0, 0.9774], ["O", "4c", 0.2821, 0.7821, 0.4782], ["O", "8d", 0.0109, 0.665, 0.4753], ["O", "8d", 0.0675, 0.8628, 0.4783], ["O", "8d", 0.0803, 0.2059, 0.9751]], "relaxed_in": "r²SCAN", "starting_structure": "a calculated one from the Materials Project"}, "ground_state": {"method": "r²SCAN", "program": "our DFT code", "energy_above_hull_meV_per_atom": 30, "magnetic_order": "none"}, "run_times": {"this_property": ["Our DFT code, r²SCAN single point with Bader charges (46 atoms, 81 k-points): 39 s on 16 vCPUs (AMD EPYC)."]}}